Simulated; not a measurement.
{"material": "amorphous SiO₂/largely crystalline HfO₂ with an oxide layer of 75% Sr and 25% Ta", "family": "dipole layers between amorphous silica and largely crystalline hafnia", "design": {"dopant": "Sr", "codopant": "Ta", "share": 25}, "added_cations_1e14_per_cm2": {"Sr": 5.44, "Ta": 1.81}, "method": "Learned potentials made this structure. NEP89 quenched the two films, and PET-MAD relaxed them, and then, with every mass set to 25 u, melted the middle of the stack at 5000 K, held it at 3200 K for 4.5 ps, cooled it to 1400 K in 9 ps and then to 100 K, and relaxed it. r²SCAN at 500 eV (PAW, Γ point, dipole correction) then relaxed it for up to 12 steps, towards 0.12 eV/Å. Atoms tagged 0 stayed where the potentials put them, and those tagged 2 moved as one body. The undoped stacks' and crystalline oxides' values were calculated beforehand in the DFT code, with the same PAW files. A threshold shift is the vacuum step of a blank, which is the same stack with a layer of HfO₂, less this stack's.", "check_against_measurements": "This method missed its check: for six elements, differences between mean shifts were 0.32 V off, where 0.25 was allowed and predicting no change gives 0.44. That supports a large change's direction, and not its size. The other quantities are unchecked. Measured with Sr alone, in other stacks: the most negative of five caps of unknown dose (Kirsch et al., Applied Physics Letters, 2008), whose shifts were 0.25 to 0.6 V in size (Sivasubramani et al., VLSI Symposium 2007).", "limits": "There is no silicon channel, gate metal or fixed charge, and the layer was put at the interface by hand. The potentials have no explicit long-range electrostatics. PET-MAD's energies favour large dipoles more than r²SCAN's do, so it probably exaggerates differences between layers. The slab's free faces can set its gap. The melt's height is fixed by an assumed volume for each oxide, which the added thickness mostly repeats.", "note": "This is one small glass. Its step scatters from glass to glass by 0.6 to 1.2 V, depending on the layer, so only the mean of many is a prediction. A state's shares are as the DFT code divides it among the atoms, and another division would give other shares.", "zero_of_the_shifts": "The blank only adds HfO₂ to HfO₂, which should shift nothing, yet its vacuum step lies 0.26 ± 0.05 V from that of the stack with no layer, for an unknown cause. So the zero of these shifts is unsure by about that much, and those from the blank were mostly more negative than the measured ones.", "threshold_shift_of_all_cells_V": {"mean": -0.908, "standard_error": 0.078, "cells": 128, "mean_from_the_stack_with_no_layer": -0.643}, "r2SCAN": {"vacuum_step_hafnia_less_silica_eV": -1.103, "slab_gap_eV": 4.311, "highest_filled_state_shares": {"O": 0.93, "Si": 0.03, "Hf": 0.02, "Sr": 0.02, "Ta": 0.0}, "lowest_empty_state_shares": {"O": 0.42, "Si": 0.0, "Hf": 0.52, "Sr": 0.02, "Ta": 0.03}, "threshold_shift_V": -0.599, "largest_force_left_eV_per_angstrom": 0.068, "dopants": {"Sr": {"effective_coordination_number": 5.42, "oxygen_bond_angstrom": 2.567, "share_of_its_oxygens_on_Si": 0.42, "share_of_its_oxygens_on_Hf": 0.71}, "Ta": {"effective_coordination_number": 5.29, "oxygen_bond_angstrom": 1.96, "share_of_its_oxygens_on_Si": 0.08, "share_of_its_oxygens_on_Hf": 0.83}}, "Si_O_Si_bridges": 43, "oxygens_on_one_Si": 10, "O_O_bonds": 0}, "structure_from_the_learned_potentials": {"cell_angstrom": [10.5, 10.5, 29.0], "elements": "O O O O O Si Si Si Si O Si Si O O O O O O O O Si Si O O Si Si O O O O Si O O Si Si O O Si O O Si Si Si Si O Si O O O O O O Si Si O O O Si O O O O O Si O O O O O Si O O Hf O Hf Hf Hf Hf O O O O O O O O O O O Hf O O O O O O O O O O O O O O Hf Hf Hf O O O O O Hf Hf Hf O O O O O Hf Hf Hf Hf Hf Hf O Hf O Hf Hf O O O O O Hf Hf O O Hf O O O O O O Sr O O O O O Sr Sr Sr O O Ta Sr Sr O Ta", "tags": "0110100111100100111001010110001111000011111110111000011100000000001110012211112111212112212221211212122112122121212112121221222211221111212221121111111111111111111", "positions_angstrom": [[1.5, 6.109, 8.474], [2.12, 3.93, 11.05], [8.296, 1.285, 12.012], [9.453, 1.032, 5.147], [7.026, 6.535, 12.852], [4.208, 8.184, 6.152], [9.647, 2.476, 5.942], [8.269, 5.62, 13.407], [10.042, 7.115, 11.712], [3.926, 9.402, 10.528], [8.224, 4.536, 9.288], [3.072, 6.487, 8.34], [7.533, 4.379, 7.843], [1.621, 1.641, 14.776], [8.498, 3.562, 5.528], [2.8, 2.696, 7.466], [2.116, 1.541, 9.688], [2.404, 1.611, 12.25], [5.604, 7.385, 11.055], [9.347, 2.106, 7.505], [7.524, 4.675, 6.257], [1.946, 0.716, 13.506], [7.769, 8.031, 7.586], [4.789, 4.173, 14.192], [6.704, 9.218, 7.616], [10.483, 6.462, 8.729], [9.36, 5.658, 12.191], [3.265, 4.152, 5.382], [8.193, 6.123, 5.872], [9.105, 8.671, 5.346], [1.719, 2.425, 11.007], [6.792, 10.184, 13.295], [9.179, 8.34, 12.277], [6.694, 0.91, 12.257], [9.963, 10.041, 5.658], [0.976, 9.902, 5.139], [5.645, 8.907, 6.43], [2.952, 1.328, 8.331], [5.951, 0.594, 10.848], [0.073, 2.27, 11.291], [6.405, 6.036, 11.38], [4.035, 7.835, 10.948], [9.125, 1.873, 10.723], [5.933, 3.792, 13.178], [0.993, 7.058, 12.426], [2.338, 2.895, 5.909], [9.193, 0.664, 9.652], [3.456, 6.775, 9.888], [7.401, 5.634, 10.181], [3.351, 7.867, 7.505], [0.69, 3.065, 5.777], [9.98, 10.101, 7.28], [4.397, 5.188, 6.02], [5.059, 10.295, 9.764], [5.948, 9.175, 9.028], [5.962, 2.201, 12.88], [5.934, 4.643, 5.817], [2.359, 10.478, 5.754], [3.961, 5.355, 7.588], [3.424, 9.337, 5.332], [2.252, 0.192, 7.386], [2.692, 1.472, 5.159], [4.458, 0.77, 8.594], [8.807, 7.499, 6.479], [10.143, 7.243, 7.342], [4.354, 6.725, 5.405], [10.217, 7.274, 10.101], [9.697, 5.066, 8.932], [8.309, 3.144, 10.12], [9.003, 0.622, 8.062], [7.481, 0.161, 7.632], [3.483, 7.652, 12.447], [3.992, 4.983, 23.432], [5.142, 3.232, 23.857], [7.945, 5.085, 19.744], [7.646, 8.501, 19.516], [1.632, 8.463, 13.711], [0.121, 7.978, 19.017], [10.392, 3.242, 23.861], [1.58, 3.313, 20.216], [2.067, 1.893, 17.912], [8.959, 5.972, 14.792], [2.7, 3.239, 23.808], [5.313, 2.055, 16.889], [5.462, 4.983, 22.043], [10.252, 1.631, 19.024], [9.572, 4.314, 18.997], [5.461, 8.485, 22.041], [10.388, 10.24, 23.856], [2.094, 6.297, 16.455], [7.946, 10.239, 23.806], [7.988, 8.489, 21.849], [5.463, 1.486, 22.038], [7.119, 3.218, 20.295], [2.697, 10.236, 23.804], [9.079, 6.899, 19.662], [0.6, 10.285, 13.16], [2.741, 1.491, 21.849], [9.016, 0.739, 15.06], [2.739, 8.49, 21.844], [1.677, 10.189, 20.238], [5.139, 10.235, 23.854], [5.137, 6.733, 23.856], [1.95, 8.526, 18.143], [5.564, 6.583, 18.066], [1.327, 10.241, 22.331], [2.782, 1.414, 19.688], [7.99, 4.987, 21.851], [10.388, 6.738, 23.857], [0.108, 6.848, 17.167], [7.945, 6.742, 23.807], [6.931, 10.226, 20.27], [6.581, 3.235, 22.331], [8.59, 0.998, 19.908], [1.33, 3.242, 22.333], [6.073, 8.518, 18.15], [4.104, 6.072, 16.861], [7.992, 1.491, 21.85], [6.401, 4.687, 18.35], [7.949, 3.239, 23.808], [2.899, 4.974, 19.759], [3.99, 8.484, 23.429], [9.24, 8.488, 23.434], [5.912, 2.762, 18.576], [6.576, 6.735, 22.332], [9.243, 4.988, 23.435], [2.696, 6.74, 23.8], [3.995, 1.485, 23.432], [6.638, 6.729, 20.12], [9.0, 9.684, 13.826], [6.578, 10.236, 22.331], [0.211, 8.49, 22.044], [8.959, 8.818, 17.604], [4.108, 3.233, 19.515], [4.084, 10.45, 19.39], [10.396, 8.561, 14.946], [9.244, 1.49, 23.436], [3.135, 8.729, 19.715], [0.213, 1.494, 22.045], [2.741, 4.985, 21.847], [1.326, 6.739, 22.328], [7.527, 1.486, 18.333], [7.523, 6.583, 17.112], [0.211, 4.989, 22.042], [7.784, 8.573, 15.104], [1.828, 4.954, 15.132], [1.899, 4.751, 18.036], [0.404, 0.364, 16.704], [10.385, 2.974, 16.616], [2.69, 7.661, 15.122], [7.566, 4.126, 13.52], [5.579, 4.692, 11.801], [1.434, 6.805, 20.181], [2.841, 5.208, 12.839], [9.967, 2.906, 14.333], [3.339, 3.095, 15.94], [3.016, 10.025, 13.81], [4.0, 6.718, 19.498], [0.461, 3.258, 18.308], [5.271, 8.332, 13.967], [6.936, 0.197, 16.462], [9.449, 9.637, 19.8], [8.913, 7.405, 16.225]]}, "structure_after_r2SCAN": {"cell_angstrom": [10.5, 10.5, 29.0], "elements": "O O O O O Si Si Si Si O Si Si O O O O O O O O Si Si O O Si Si O O O O Si O O Si Si O O Si O O Si Si Si Si O Si O O O O O O Si Si O O O Si O O O O O Si O O O O O Si O O Hf O Hf Hf Hf Hf O O O O O O O O O O O Hf O O O O O O O O O O O O O O Hf Hf Hf O O O O O Hf Hf Hf O O O O O Hf Hf Hf Hf Hf Hf O Hf O Hf Hf O O O O O Hf Hf O O Hf O O O O O O Sr O O O O O Sr Sr Sr O O Ta Sr Sr O Ta", "tags": "0110100111100100111001010110001111000011111110111000011100000000001110012211112111212112212221211212122112122121212112121221222211221111212221121111111111111111111", "positions_angstrom": [[1.5, 6.109, 8.474], [2.037, 4.084, 10.69], [8.333, 1.281, 11.994], [9.453, 1.032, 5.147], [7.132, 6.546, 12.808], [4.208, 8.184, 6.152], [9.647, 2.476, 5.942], [8.39, 5.656, 13.377], [10.13, 7.17, 11.657], [3.939, 9.385, 10.494], [8.269, 4.534, 9.261], [3.072, 6.487, 8.34], [7.533, 4.379, 7.843], [1.791, 1.633, 14.697], [8.498, 3.562, 5.528], [2.8, 2.696, 7.466], [2.109, 1.52, 9.686], [2.372, 2.015, 12.23], [5.691, 7.374, 10.964], [9.347, 2.106, 7.505], [7.524, 4.675, 6.257], [2.058, 0.851, 13.321], [7.769, 8.031, 7.586], [4.946, 4.292, 14.063], [6.704, 9.218, 7.616], [10.484, 6.44, 8.707], [9.502, 5.708, 12.188], [3.265, 4.152, 5.382], [8.193, 6.123, 5.872], [9.105, 8.671, 5.346], [1.674, 2.58, 10.856], [6.885, 10.194, 13.351], [9.249, 8.386, 12.215], [6.738, 0.884, 12.275], [9.963, 10.041, 5.658], [0.976, 9.902, 5.139], [5.645, 8.907, 6.43], [2.952, 1.328, 8.331], [5.972, 0.56, 10.876], [0.054, 2.362, 11.214], [6.531, 6.066, 11.325], [4.13, 7.832, 10.922], [9.114, 1.893, 10.693], [6.079, 3.823, 13.085], [1.126, 7.17, 12.256], [2.338, 2.895, 5.909], [9.202, 0.666, 9.647], [3.488, 6.766, 9.891], [7.544, 5.703, 10.134], [3.351, 7.867, 7.505], [0.69, 3.065, 5.777], [9.98, 10.101, 7.28], [4.397, 5.188, 6.02], [5.072, 10.298, 9.767], [5.959, 9.183, 9.027], [6.041, 2.219, 12.858], [5.934, 4.643, 5.817], [2.359, 10.478, 5.754], [3.961, 5.355, 7.588], [3.424, 9.337, 5.332], [2.252, 0.192, 7.386], [2.692, 1.472, 5.159], [4.458, 0.77, 8.594], [8.807, 7.499, 6.479], [10.143, 7.243, 7.342], [4.354, 6.725, 5.405], [10.178, 7.28, 10.04], [9.75, 5.01, 8.878], [8.268, 3.145, 10.1], [9.003, 0.622, 8.062], [7.481, 0.161, 7.632], [3.631, 7.633, 12.442], [4.524, 5.182, 23.156], [5.674, 3.431, 23.581], [8.444, 5.363, 19.371], [8.21, 8.713, 19.278], [1.856, 8.608, 13.484], [0.64, 8.25, 18.874], [10.924, 3.441, 23.585], [2.075, 3.526, 19.935], [2.48, 2.035, 17.702], [9.054, 5.997, 14.781], [3.232, 3.439, 23.532], [5.566, 2.269, 16.672], [5.994, 5.183, 21.767], [10.612, 1.942, 18.711], [10.139, 4.65, 18.717], [5.993, 8.684, 21.765], [10.92, 10.44, 23.58], [2.654, 6.654, 16.31], [8.478, 10.438, 23.53], [8.52, 8.688, 21.573], [5.995, 1.686, 21.762], [7.708, 3.398, 19.942], [3.229, 10.436, 23.528], [9.672, 7.154, 19.576], [0.719, 10.394, 13.008], [3.273, 1.691, 21.573], [9.208, 0.779, 14.983], [3.271, 8.69, 21.568], [2.169, 10.331, 19.942], [5.671, 10.435, 23.578], [5.669, 6.933, 23.58], [2.477, 8.658, 17.889], [6.104, 6.854, 17.787], [1.859, 10.441, 22.055], [3.296, 1.569, 19.421], [8.522, 5.187, 21.575], [10.92, 6.937, 23.581], [0.633, 7.02, 16.984], [8.477, 6.941, 23.531], [7.414, 10.435, 19.99], [7.112, 3.435, 22.055], [8.954, 1.304, 19.594], [1.862, 3.441, 22.057], [6.641, 8.754, 17.881], [4.794, 6.772, 16.33], [8.524, 1.69, 21.574], [6.728, 4.888, 18.073], [8.481, 3.438, 23.532], [3.454, 5.119, 19.518], [4.522, 8.684, 23.153], [9.772, 8.688, 23.158], [6.338, 2.968, 18.282], [7.108, 6.935, 22.056], [9.775, 5.187, 23.159], [3.228, 6.94, 23.524], [4.527, 1.684, 23.156], [7.152, 6.959, 19.886], [9.117, 9.701, 13.77], [7.11, 10.436, 22.055], [0.743, 8.69, 21.768], [9.524, 8.96, 17.432], [4.604, 3.35, 19.35], [4.577, 10.605, 19.084], [10.601, 8.568, 14.743], [9.776, 1.69, 23.16], [3.657, 8.874, 19.448], [0.745, 1.694, 21.769], [3.273, 5.185, 21.571], [1.857, 6.939, 22.052], [7.9, 1.661, 17.971], [8.252, 6.651, 17.391], [0.743, 5.189, 21.766], [8.058, 8.573, 15.135], [2.372, 5.394, 14.929], [2.555, 4.93, 17.739], [0.671, 0.504, 16.622], [10.942, 3.32, 16.329], [2.881, 8.182, 15.065], [7.705, 4.144, 13.444], [5.745, 4.678, 11.676], [2.028, 7.019, 19.929], [2.962, 5.19, 12.538], [10.054, 2.862, 14.187], [3.505, 3.2, 15.7], [3.19, 10.202, 13.357], [4.524, 6.86, 19.124], [0.964, 3.515, 18.053], [5.34, 8.154, 14.176], [7.043, 0.268, 16.286], [9.941, 9.948, 19.542], [9.416, 7.488, 16.122]]}, "run_times": ["melt and quench of 2 cells with the learned potential PET-MAD, 64 runs (163 atoms): 2,571 to 5,003 s each on 4 vCPUs (AMD EPYC, Intel Xeon).", "r²SCAN relaxation, 128 runs (163 atoms): 130 to 856 s each on 16 vCPUs (AMD EPYC, Intel Xeon).", "HSE06 single point, 4 runs (163 atoms): 419 to 709 s each on 16 vCPUs (AMD EPYC, Intel Xeon)."]}